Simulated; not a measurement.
{"formula": "RuAl14", "space_group": "P4_2/mnm", "property": "optical response and colour of a metal", "method": {"name": "r²SCAN", "program": "dft", "known_error": "In our tests on 21 metals, its reflectance near 633 nm missed the measured one by 4 percentage points in the median, but by 19 to 28 in copper, TiN and AuAl₂, and in an earlier test by 38 in VN."}, "notes": ["The spectrum is that of independent particles, without local fields or spin–orbit coupling. The free electrons' damping isn't calculated, but taken as 0.1 eV. The transitions between bands are smeared by 0.1 eV, and their lifetimes, which would smooth peaks and dips, are left out.", "A reflectance is a flat surface's at normal incidence, and the colour is that of its mirror reflection in daylight. They and ε are means over polarisations. The film is free-standing and has that mean ε, and the sunlight is AM1.5G. The sphere is far smaller than the wavelength, and a value for a range is a mean over photon energy.", "The lowest plasmon is taken as the first energy at which ε₁ rises through zero with an ε₂ under 2, or under 5 if that zero is sharp. The strongest peak of energy loss can lie far higher. Over 8 eV ε₁ often grazes zero, so the plasmon can be many eV wide, and another zero could have counted. Its energy hasn't been tested against measurement."], "structure": {"cell": {"a": 9.649, "c": 5.068}, "sites": [["Ru", "2a", 0, 0, 0], ["Al", "4f", 0.4039, 0.4039, 0], ["Al", "8i", 0.0693, 0.7391, 0], ["Al", "8i", 0.131, 0.4518, 0], ["Al", "8j", 0.1732, 0.1732, 0.2513]], "relaxed_in": "r²SCAN", "starting_structure": "a calculated one from the Open Quantum Materials Database"}, "values": {"unscreened_plasma_energy_of_free_electrons_eV": 4.51, "polarisation_of_plasmon_and_onset": "none, as they are those of the mean ε", "lowest_plasmon_eV": 16.82, "interband_onset_eV": null, "reflectance_percent": {"450 nm": 79, "550 nm": 80, "633 nm": 81, "650 nm": 81}, "permittivity_at_633_nm": {"ε1": -38, "ε2": 39}, "interband_ε2": {"0.5 eV": 216, "0.75 eV": 138, "1 eV": 112, "1.25 eV": 94, "1.5 eV": 63, "2 eV": 37, "3 eV": 16, "5 eV": 4.0}, "plasmonic_quality_−ε1/ε2_at_633_nm": 0.97, "colour_CIELAB": {"L*": 92, "a*": 1, "b*": 1, "C*": 1}, "sunlight_absorbed_by_an_opaque_piece_percent": 19, "daylight_through_a_10_nm_film_percent": 9, "width_of_hyperbolic_range_eV": 0.0, "absorption_of_a_small_sphere_in_water_um2_per_um3": {"400 to 700 nm": 5.5, "700 to 1350 nm": 1.5}, "mean_interband_ε2_from_800_to_2500_nm": 117}, "ground_state": {"method": "r²SCAN", "program": "dft", "energy_above_hull_meV_per_atom": 100, "magnetic_order": "none"}, "notes_on_the_results": {"notes": ["With the transitions between bands, the lowest plasmon lies at 16.82 eV, where the mean ε₁ rises through zero and ε₂, with the free electrons' part, is 0.13.", "The mean ε₂ of the transitions between bands is already over 1 at 0.3 eV, the lowest energy that is looked at, so no onset is given. A clear window, in which it stays under 1 just above the plasmon, is looked for only where the plasmon lies under 5 eV.", "The absorption of a small sphere of it in water has no strong, clear peak between 0.5 and 5 eV, but rises to 44 μm² per μm³ by 5 eV. The sphere's plasmon needs ε₁ near −3.5 and a small ε₂."]}, "run_times": {"this_property": ["r²SCAN single point with independent-particle optics (30 atoms, 160 k-points, 80-point k-mesh for the optics, 212 bands, k·p interpolation between the k-points): 44 s on 16 vCPUs (AMD EPYC)."]}}